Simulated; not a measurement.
{"step": "C2H6* → 2 CH3*", "face": "RuAl(110)", "about": "Part of a network of reactions for the thermal atomic layer deposition of RuAl on itself. The slab was cut from the crystal at rev-vdW-DF2's lattice (a = 2.993 Å), and is 6.3 Å thick, with its lowest 50% of atoms held and Al and Ru outermost. In rev-vdW-DF2 its surface energy is 42% above that of the lowest face that was tried, (100), at chemical potentials midway between those of the film's equilibria with its two neighbouring solids. In rev-vdW-DF2's tests of this slab with Cl, CO and an adatom, a finer k-mesh than the energies' moved an energy of adsorption by up to 0.007 eV (0.4%), a wider cell (where the site was the same) by 0.01 eV (0.6%), and more held layers by 0.05 eV (2.7%), where the percentages are of those energies' mean size. The clean slab has no moment in rev-vdW-DF2, but r²SCAN+rVV10 has a magnetic state that is 1 meV an atom lower, which isn't used.", "method": "Plane-wave PAW DFT in our DFT code. rev-vdW-DF2 made the structures and vibrations, from starts that learned potentials proposed, and r²SCAN+rVV10, optB88-vdW and RPBE are single points on those structures. optB88-vdW is close kin to rev-vdW-DF2, so their agreement shows little, and RPBE has no dispersion, so it binds large fragments too weakly. A star marks what is adsorbed. Each fragment is alone in its cell on a clean face, where a film that grows is crowded and rough. Energies are electronic, with no zero-point energy unless they say so. The slab is Al32Ru32, with its lowest 32 atoms held, in a cell of 1.01 nm² by 25 Å, with a dipole correction. Its k-mesh is 2×2 shifted for structures and 3×3 for energies, which are extrapolated from a Gaussian smearing of 0.2 eV. Each energy had a search for lower electronic states. rev-vdW-DF2's also tested for a magnet, and the other methods have spin only where it found one. Wavenumbers are with the slab held still, so by the reduced mass the stretch of a bond to one of its atoms is too low, by up to about half where that atom is much the lighter. Reactants and products are each at their lowest found, and apart, from runs that aren't among those timed here. Free molecules and solids were relaxed in rev-vdW-DF2 too, in cells and meshes of their own, and each method has one cutoff for them and the slab. Atoms count as bonded within 1.22 times the sum of their covalent radii plus 0.1 Å, and hollows of different stacking aren't told apart.", "search": "The learned potential PET-MAD began 36 scans and 80 guesses with the bonds half made, and refined the lowest, which it also tried at 24 other places. Another learned potential climbed from 32 copies of the lowest tops. DFT tried 2 of the lowest paths, and a lower one may exist. Moves between sites and conformers are taken to be faster than the step. One calculator jumped between all these structures, which is the likely cause of any warning on its trajectory's energy.", "known_errors": ["Against 15 barriers of small molecules on Ru, Rh, Ir and NiAl, derived from measurements (three are those of functionals that match molecular beams, one of them RPBE), the mean absolute error was 0.41 eV (46% of the mean size) in rev-vdW-DF2, 0.50 (55%) in r²SCAN+rVV10, 0.35 (39%) in optB88-vdW and 0.16 (18%) in RPBE. On average rev-vdW-DF2 put the 7 from the gas 0.56 eV (77%) too low, the 5 splittings on the surface 0.29 eV (31%) too low and the 3 recombinations 0.28 eV (22%) too high. In rev-vdW-DF2, 29 differences between them of over 0.2 eV (0.87 on average) were 58% off, and 86% had the right sign. So rev-vdW-DF2 missed our pass mark (0.2 eV and 25%, with differences under 50% off and 85% right in sign). RPBE met it. Trends between faces are barely tested. No measured case had a halogen, a precursor or a large ligand, or was on Mo or a silicide.", "A random 162 steps were searched again on PET-MAD alone, about three times as hard and from another seed. In rev-vdW-DF2 its top was over 0.1 eV lower (about 14% of a typical barrier) in 24, and that much higher in 11. Only 10 of the lower ones were converged saddles that lead to the products, and those were at most 0.5 eV lower.", "As a test of the program alone, VASP made r²SCAN+rVV10 single points on the same structures for 1099 steps of smaller fragments without spin. Its barriers differed from our DFT code's by a mean 0.004 eV (0.6% of their mean size), and by at most 0.03."], "outcome": "On the lowest proposed path DFT couldn't converge this step's saddle, so the barrier is only an estimate, which may be too high or too low. The top is no stationary point: DFT relaxed it with its reacting coordinates held where PET-MAD's path was highest, and with springs on any other bond within the adsorbate that was about to part. ", "reaction_energy_eV": {"rev-vdW-DF2": 0.17, "r²SCAN+rVV10": 0.0, "optB88-vdW": 0.35, "RPBE": 0.56, "range": "0.56 eV, 207% of their mean size (0.35 eV without RPBE)", "signs": "too near zero to tell"}, "in_rev-vdW-DF2": {"apart": {"C2H6*": "no bond to the slab", "CH3*": "C to 1 Al and 2 Ru"}, "at_the_top": {"bonds_to_the_slab_Å": {"C1–Ru(s)": [2.21], "C1–Al(s)": [2.32], "H3–Ru(s)": [1.76], "C5–Ru(s)": [2.2], "C5–Al(s)": [2.33], "H8–Ru(s)": [1.76]}, "own_bonds_Å": {"C1–H2": 1.1, "C1–H3": 1.25, "C1–H4": 1.09, "C5–H6": 1.1, "C5–H7": 1.09, "C5–H8": 1.26}, "bader_charge_e": -0.76, "bader_charges_e": {"C1": -0.41, "H2": 0.03, "H3": -0.03, "H4": 0.03, "C5": -0.41, "H6": 0.03, "H7": 0.03, "H8": -0.03}, "work_function_eV": {"clean": 4.91, "with_it": 4.41}, "d_band_centre_of_the_bonded_atoms_when_clean_eV": -0.83, "largest_move_of_a_slab_atom_Å": 0.15, "wavenumbers_cm-1": "424i 36 114 178 322 361 368 483 612 645 816 947 1156 1230 1311 1345 1469 1517 1645 1656 2951 2965 3032 3064"}}, "notes": ["In RPBE the reactant lies above the free molecule at this structure, so that method's rates here mean little.", "No barrier was sought between the gas and its adsorbed state."], "run_times": ["a search for a fragment's poses with the learned potential PET-MAD (72 atoms): 177 s on 16 vCPUs (AMD EPYC).", "a search for a step's saddles with the learned potential PET-MAD (72 atoms): 3,544 s on 16 vCPUs (AMD EPYC).", "rev-vdW-DF2 search for a saddle and its ends in our DFT code, with the learned potential PET-MAD choosing the steps, 2 runs (72 atoms): 863 to 4,818 s each on 16 vCPUs (AMD EPYC).", "rev-vdW-DF2 relaxation of a slab in our DFT code (64 atoms): 22 s on 16 vCPUs (AMD EPYC).", "rev-vdW-DF2 single point on a slab in our DFT code, with a search for lower electronic states, 3 runs (64 to 72 atoms): 15 to 615 s each on 16 vCPUs (AMD EPYC, Intel Xeon).", "r²SCAN+rVV10 single point on a slab in our DFT code, with a search for lower electronic states, 2 runs (64 to 72 atoms): 90 to 202 s each on 16 vCPUs (AMD EPYC, Intel Xeon).", "optB88-vdW single point on a slab in our DFT code, with a search for lower electronic states, 2 runs (64 to 72 atoms): 29 to 44 s each on 16 vCPUs (AMD EPYC).", "RPBE single point on a slab in our DFT code, with a search for lower electronic states, 2 runs (64 to 72 atoms): 24 to 42 s each on 16 vCPUs (AMD EPYC).", "searches for saddles and their ends with a learned potential, and not DFT (72 atoms): 12 s on one shared H100.", "rev-vdW-DF2 force constants of an adsorbate by finite differences in our DFT code, 2 runs (72 atoms): 246 to 496 s each on 16 vCPUs (AMD EPYC, Intel Xeon)."]}